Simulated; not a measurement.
{"formula": "In4CrCl6", "space_group": "P4/mnc", "property": "a calculation that gave no result", "of": {"calculation": "magnetocrystalline anisotropy", "settings": {"functional": "r2SCAN", "self-consistent": false}}, "method": {"name": "magnetocrystalline anisotropy, for the crystal as relaxed in r²SCAN+U+rVV10 (U = 1 eV on Cr)", "program": "dft"}, "notes": ["The remaining notes are on the crystal's structure and ground state.", "In our tests on five chlorides and bromides, the gap in r²SCAN with a U was up to 1.5 eV too narrow.", "r²SCAN+U+rVV10 can choose the wrong magnetic order, or give one to a crystal that really has none."], "structure": {"cell": {"a": 8.236, "c": 8.715}, "sites": [["In", "8g", 0.1442, 0.6442, 0.25], ["Cr", "2a", 0, 0, 0], ["Cl", "4e", 0, 0, 0.2734], ["Cl", "8h", 0.1492, 0.2806, 0]], "relaxed_in": "r²SCAN+U+rVV10 (U = 1 eV on Cr)", "starting_structure": "a calculated one from the Alexandria database"}, "ground_state": {"method": "r²SCAN+U+rVV10", "program": "dft", "energy_above_hull_meV_per_atom": 17, "magnetic_order": "antiferromagnetic"}, "notes_on_the_results": {"notes": ["The anisotropy is not settled, since the spins' response to spin–orbit coupling comes out unstable in second variation. Self-consistent runs, which don't need that response, weren't made. An unstable response may be the method's fault, or the calculated collinear order may be no minimum.", "The remaining notes are on the crystal's structure and ground state.", "The spins lie 7.3 Å or more apart and hardly couple, so they would be paramagnetic at all but the lowest temperatures."]}, "run_times": {"this_calculation": ["r²SCAN single point with force-theorem magnetic anisotropy, stopped by an error, 3 runs (22 atoms, 3×3×3 k-mesh, spin-polarised): 27 to 65 s each on 16 vCPUs, summing to 2.2 min.", "r²SCAN single point (22 atoms, 3×3×3 k-mesh, spin-polarised): 19 s on 4 vCPUs (AMD EPYC).", "r²SCAN single point (22 atoms, 32 k-points, spin-polarised): 24 s on 16 vCPUs (Intel Xeon).", "pymatgen, Ewald sums of magnetic dipoles: 1 s on 4 vCPUs (Intel Xeon).", "Together these used 43 vCPU-minutes."]}}